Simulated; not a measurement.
{"formula": "VSnSb", "space_group": "Fddd", "property": "orbital make-up of the electronic states", "method": {"name": "r²SCAN, with Löwdin's projections of the states", "program": "our DFT code", "known_error": "In our tests on 61 crystals, our DFT code and VASP agreed within 0.05 eV on a centre and 1 point on a share nine times in ten, but another choice of orbitals often changes a share by 10 to 60% of itself, and typically moves a centre by 0.1 eV, or by 0.3 for an early metal's d and 0.7 for a metal's p."}, "notes": ["Our DFT code projects the states on free atoms' orbitals, made orthogonal by Löwdin's method, and our own script averages over energy, so counts and shares are approximate.", "A shell's centre is the mean energy of the middle 80% of its filled states, over all its element's atoms, and its marks are the means around their 10% and 90% points. Its count includes its share of the bonds, so a formally empty shell has one too.", "Energies are from the Fermi level, and states are counted down to −17 eV. A shell may have gaps between its marks, so its centre is a mean and needn't be a level. Weight in a distant band can pull a mark far out, and the centre too.", "Densities of states are of both spins, and are converged to about 5%, except beside narrow peaks and in dips. Those at the Fermi level are averaged over about 0.1 eV, so beside a steep edge they take in its tail.", "The rest of the states lies in shells that aren't named, such as most elements' outer s, or in no orbital, as between the atoms. Most metals' empty p shells aren't projected on, so their neighbours' counts and shares take in part of that weight.", "These states are calculated without spin–orbit coupling, which would split Sb 5p and Sn 5p.", "The remaining notes are on the crystal's structure and ground state.", "r²SCAN puts grey tin, the reference for Sn, about 0.1 eV per atom too far below white tin, the metal (against the real difference in Mehl et al., arXiv:2010.07168). So a metal's formation energy can be about 0.1 eV too high for each Sn atom, as our fit to measured intermetallics also finds, with a wide scatter. That changes its energy above the hull only where elemental Sn is a competing phase."], "caution": "The crystal's structure or ground state is in some doubt; see the notes after the results.", "values": {"filled_shells": {"V 3d": {"electrons_per_atom": 4.1, "centre_eV": -1.77, "lower_mark_eV": -4.5, "upper_mark_eV": -0.5}, "Sn 5s": {"electrons_per_atom": 1.5, "centre_eV": -7.27, "lower_mark_eV": -10.0, "upper_mark_eV": -3.1}, "Sn 5p": {"electrons_per_atom": 2.7, "centre_eV": -3.35, "lower_mark_eV": -8.7, "upper_mark_eV": -0.9}, "Sb 5s": {"electrons_per_atom": 1.7, "centre_eV": -9.77, "lower_mark_eV": -12.0, "upper_mark_eV": -4.9}, "Sb 5p": {"electrons_per_atom": 3.3, "centre_eV": -3.74, "lower_mark_eV": -7.7, "upper_mark_eV": -1.1}}, "states_at_the_fermi_level_per_eV_per_atom": 0.43, "mean_states_per_eV_per_atom_in_ranges_from_the_fermi_level": {"−1.5 to 0 eV": 0.68, "−0.3 to 0 eV": 0.41, "0 to 0.3 eV": 0.59, "0 to 1.5 eV": 0.87}, "shares_at_the_fermi_level_percent": {"V 3d": 60, "Sb 5p": 17, "Sn 5p": 14, "Sn 5s": 2, "Sb 5s": 2, "the rest": 5}, "states_at_the_fermi_level_per_eV_per_atom_of_its_element": {"V 3d": 0.78, "Sn 5s": 0.029, "Sn 5p": 0.18, "Sb 5s": 0.022, "Sb 5p": 0.22}}, "structure": {"origin_choice": 2, "cell": {"a": 5.58, "b": 9.558, "c": 18.32}, "sites": [["V", "16g", 0.125, 0.125, 0.2517], ["Sn", "16g", 0.125, 0.125, 0.5452], ["Sb", "16f", 0.125, 0.289, 0.125]], "relaxed_in": "r²SCAN", "starting_structure": "a calculated one from the Open Quantum Materials Database"}, "ground_state": {"method": "r²SCAN", "program": "our DFT code", "energy_above_hull_meV_per_atom": 138, "magnetic_order": "antiferromagnetic"}, "notes_on_the_results": {"notes": ["Within 1.5 eV of the Fermi level the density of states, per eV and atom and averaged over about 0.1 eV, is highest (1.13) at +1.00 eV. Within 1.5 eV of the Fermi level it is lowest (0.39) at −0.10 eV.", "The remaining notes are on the crystal's structure and ground state.", "Another structure of this formula, one from OQMD in space group Fddd too but with its atoms arranged differently, lies 47 meV per atom below the crystal.", "Only some starts reach its moments, and DFT often gives such a metal moments that the real one lacks, so this one's may not be real."]}, "run_times": {"this_property": ["Our DFT code, r²SCAN single point with density of states (12 atoms, 8×8×8 k-mesh, 14×14×14 k-mesh for the density of states, spin-polarised): 7.3 min on 16 vCPUs (Intel Xeon)."]}}